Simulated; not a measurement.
{"title": "Al in place of Ga, by its depth in GaN(0001)-2×2 with Ga adatoms, strained by +3.0% in its plane", "sort": "surface segregation", "process": "epitaxy on GaN from the vapour, or its doping, pretreatment or contamination", "equation": "Al (deep) + Ga (shallow) → Al (shallow) + Ga (deep)", "surface": "GaN(0001)-2×2 with Ga adatoms, strained by +3.0% in its plane: the face that ends in Ga, with one adatom over a second-layer atom (the T4 site) and one rest atom in each 2×2 unit. It is clean.", "series": [{"series": "surface segregation, as the strain changes (dopant: Al; its sublattice: cation sites; crystal: GaN; face: (0001)-2×2 with metal adatoms; cover: none)", "what_changes": "the strain", "here": "strained by +3.0% in its plane"}, {"series": "surface segregation, as the dopant changes (its sublattice: cation sites; crystal: GaN; face: (0001)-2×2 with metal adatoms; cover: none; strain: strained by +3.0% in its plane)", "what_changes": "the dopant", "here": "Al"}, {"series": "surface segregation, as the face changes (dopant: Al; its sublattice: cation sites; crystal: GaN; cover: none; strain: strained by +3.0% in its plane)", "what_changes": "the face", "here": "(0001)-2×2 with metal adatoms"}], "method": {"slab": "The slab has 10 atomic layers, and was built, before its strain, at the bulk's r²SCAN+rVV10 lattice constants. Its lowest two layers are held, as is the underside's ending of H on three dangling bonds in four and BF₃ on the fourth. The top's reconstruction and cover were chosen, and weren't tested against others. The dopant was relaxed from the lattice's sites. No other form, such as an interstitial, was searched for. For this record DFT relaxed all but the 45 held atoms of the slab's 144 (AlGa₆₂B₃N₆₀H₉F₉), in a periodic cell of 11.34 by 11.34 Å at 120° (1.11 nm²) that is 27.5 Å high.", "dft": "Plane-wave PAW DFT in our DFT code, with a cutoff of 570 eV (around which the plane waves fade out), a 2×2 mesh of k-points shifted from Γ by 0.5 and 0.5 of a step, Gaussian smearing of 0.02 eV and a dipole correction. Structures were converged on r²SCAN+rVV10's own forces, to 0.03 eV/Å unless a doubt says otherwise, by our optimiser, in which a learned potential only chooses the next point. Each energy is then a single point with a search for lower electronic states, magnetic ones included. The values in HSE06-D3(BJ), rev-vdW-DF2 and RPBE are such single points on r²SCAN+rVV10's structures, and not those methods' own minima or saddles. RPBE has no dispersion term, so can put a state that dispersion binds, as it does a large adsorbed molecule, far too high.", "search": "Each slab was relaxed by DFT from the built lattice, with no search for rebuilt forms, so a lower form may exist."}, "known_errors": ["This sort of step missed our check against measurements. Against 6 measured segregation enthalpies on Si(001) and Ge(001), r²SCAN+rVV10 was off by 0.29 eV on average (53% of their mean size), and too low in 4. On the same structures the error was 0.30 eV (53%) in HSE06-D3(BJ), 0.26 eV (47%) in rev-vdW-DF2, 0.28 eV (51%) in RPBE. Of 9 differences over 0.3 eV between those cases, r²SCAN+rVV10 had the right sign in 8, and was off by 0.39 eV (72%) on average. The references are all one laboratory's, from growth that may not have reached equilibrium, and no compound was checked.", "On our structures, mostly of non-metals, VASP's single points repeated 133 of r²SCAN+rVV10's barriers to 0.008 eV on average (1% of their mean size), and 159 reaction energies to 0.012 eV (1%). A finer k-mesh moved such values by under 0.01 eV on average (under 1%), and by 0.17 eV at most.", "Segregation energies can depend more on the k-mesh than that average, where the dopant gives a carrier. A dopant can also give its carrier to the surface's own states, and its energy then needn't have levelled off by the deep reference's layer.", "Energies are electronic ones, extrapolated to no smearing, with no zero-point, thermal or entropy terms and no spin–orbit coupling. They hold for this slab and coverage, and the slab's size wasn't varied for this case."], "values": [{"quantity": "segregation energy to an adatom's place", "definition": "The neutral slab's energy with the Al atom there, less that with it in the fifth atomic layer, so it's negative where the shallower site is favoured. There is one Al atom to 111 Å² of the face, so neither state is the dilute bulk's. Where a layer has several such sites, the lowest counts.", "eV": {"r²SCAN+rVV10": 2.09, "HSE06-D3(BJ)": 2.07, "rev-vdW-DF2": 2.14, "RPBE": 2.14}, "agreement": "The slab's 3 methods with dispersion agree on the sign, and span 0.07 eV, or 3% of r²SCAN+rVV10's value. RPBE, without dispersion, has the same sign as r²SCAN+rVV10."}, {"quantity": "segregation energy to the top atomic layer (a site that bears an adatom)", "definition": "As for the value before, at this site.", "eV": {"r²SCAN+rVV10": 0.61, "HSE06-D3(BJ)": 0.6, "rev-vdW-DF2": 0.6, "RPBE": 0.58}, "agreement": "The slab's 3 methods with dispersion agree on the sign, and span 0.01 eV, or 2% of r²SCAN+rVV10's value. RPBE, without dispersion, has the same sign as r²SCAN+rVV10."}, {"quantity": "segregation energy to the top atomic layer (a threefold site)", "definition": "As for the value before, at this site.", "eV": {"r²SCAN+rVV10": 0.33, "HSE06-D3(BJ)": 0.35, "rev-vdW-DF2": 0.34, "RPBE": 0.36}, "agreement": "The slab's 3 methods with dispersion agree on the sign, and span 0.02 eV, or 6% of r²SCAN+rVV10's value. RPBE, without dispersion, has the same sign as r²SCAN+rVV10."}, {"quantity": "segregation energy to the third atomic layer", "definition": "As for the value before, at this site.", "eV": {"r²SCAN+rVV10": -0.1, "HSE06-D3(BJ)": -0.1, "rev-vdW-DF2": -0.1, "RPBE": -0.1}, "agreement": "The slab's 3 methods with dispersion agree on the sign, and span 0.00 eV. RPBE, without dispersion, has the same sign as r²SCAN+rVV10."}], "states": {"about": "All of these are r²SCAN+rVV10's, unless a key names another method. An atom's number is its place in the cell, and a bonded neighbour is any atom within about 1.3 times the sum of the covalent radii, which at a saddle can be a mere contact. A slab's gap and edges are those of the whole thin slab at its k-points, surface states and underside included, so they aren't the material's own. Those points omit Γ, so they can overstate even the slab's gap, and serve only to compare states. The dipole is the whole cell's, and is positive where its positive end is on top.", "each": [{"state": "Al in an adatom's place", "formula": "AlGa₆₂B₃N₆₀H₉F₉", "forms_relaxed_by_dft": 1, "bonded_neighbours_Å": {"Al143": "N16 2.43, Ga1 2.46, Ga4 2.46, Ga6 2.46"}, "bader_charges_e": {"Al143": 1.15}, "gap_eV": {"r²SCAN+rVV10": 0.97, "HSE06-D3(BJ)": 1.46}, "band_edges_from_the_vacuum_eV": {"r²SCAN+rVV10": {"highest_filled": -4.89, "lowest_empty": -3.92}, "HSE06-D3(BJ)": {"highest_filled": -5.01, "lowest_empty": -3.55}}, "dipole_e_Å": 0.95, "positions_Å": "Ga1 3.78 0.00 19.00; Ga4 6.61 1.64 19.00; Ga6 3.78 3.27 19.00; N16 4.72 1.64 18.16; Al143 4.72 1.64 20.58"}, {"state": "Al in the top atomic layer (a site that bears an adatom)", "formula": "AlGa₆₂B₃N₆₀H₉F₉", "forms_relaxed_by_dft": 1, "bonded_neighbours_Å": {"Al6": "N16 1.89, N20 1.93, N17 1.93, Ga143 2.53"}, "bader_charges_e": {"Al6": 2.28}, "gap_eV": {"r²SCAN+rVV10": 0.81, "HSE06-D3(BJ)": 1.3}, "band_edges_from_the_vacuum_eV": {"r²SCAN+rVV10": {"highest_filled": -4.86, "lowest_empty": -4.05}, "HSE06-D3(BJ)": {"highest_filled": -4.96, "lowest_empty": -3.66}}, "dipole_e_Å": 0.86, "positions_Å": "Al6 3.79 3.25 18.78; N16 4.68 1.71 18.13; N17 1.93 3.29 18.27; N20 4.69 4.88 18.27; Ga143 4.66 1.74 20.62"}, {"state": "Al in the top atomic layer (a threefold site)", "formula": "AlGa₆₂B₃N₆₀H₉F₉", "forms_relaxed_by_dft": 1, "bonded_neighbours_Å": {"Al3": "N17 1.87, N15 1.87, N13 1.87"}, "bader_charges_e": {"Al3": 2.44}, "gap_eV": {"r²SCAN+rVV10": 0.93, "HSE06-D3(BJ)": 1.42}, "band_edges_from_the_vacuum_eV": {"r²SCAN+rVV10": {"highest_filled": -4.95, "lowest_empty": -4.02}, "HSE06-D3(BJ)": {"highest_filled": -5.05, "lowest_empty": -3.63}}, "dipole_e_Å": 0.9, "positions_Å": "Al3 0.94 1.64 18.46; N13 1.88 0.02 18.27; N15 -0.92 1.64 18.27; N17 1.88 3.25 18.27"}, {"state": "Al in the third atomic layer", "formula": "AlGa₆₂B₃N₆₀H₉F₉", "forms_relaxed_by_dft": 2, "bonded_neighbours_Å": {"Al28": "N16 1.81, N42 1.94, N37 1.94, N40 1.94"}, "bader_charges_e": {"Al28": 2.5}, "gap_eV": {"r²SCAN+rVV10": 0.95, "HSE06-D3(BJ)": 1.45}, "band_edges_from_the_vacuum_eV": {"r²SCAN+rVV10": {"highest_filled": -4.97, "lowest_empty": -4.02}, "HSE06-D3(BJ)": {"highest_filled": -5.07, "lowest_empty": -3.62}}, "dipole_e_Å": 0.89, "positions_Å": "N16 4.72 1.64 18.08; Al28 4.72 1.64 16.26; N37 3.80 0.03 15.67; N40 6.57 1.64 15.67; N42 3.80 3.24 15.67"}, {"state": "Al in the fifth atomic layer", "formula": "AlGa₆₂B₃N₆₀H₉F₉", "forms_relaxed_by_dft": 2, "bonded_neighbours_Å": {"Al54": "N42 1.89, N65 1.93, N68 1.93, N64 1.94"}, "bader_charges_e": {"Al54": 2.49}, "gap_eV": {"r²SCAN+rVV10": 0.93, "HSE06-D3(BJ)": 1.43}, "band_edges_from_the_vacuum_eV": {"r²SCAN+rVV10": {"highest_filled": -4.96, "lowest_empty": -4.03}, "HSE06-D3(BJ)": {"highest_filled": -5.06, "lowest_empty": -3.63}}, "dipole_e_Å": 0.88, "positions_Å": "N42 3.77 3.28 15.61; Al54 3.78 3.28 13.72; N64 4.70 1.68 13.14; N65 1.93 3.27 13.14; N68 4.71 4.87 13.14"}]}, "run_times": ["r²SCAN+rVV10 relaxation in our DFT code, with the learned potential PET-MAD choosing the steps, 7 runs (144 atoms): 120 to 412 s each on 16 vCPUs (AMD EPYC, Intel Xeon).", "r²SCAN+rVV10 single point in our DFT code, with a search for lower electronic states, 7 runs (144 atoms): 314 to 1,112 s each on 16 vCPUs (AMD EPYC, Intel Xeon, Intel Xeon 6975P-C).", "rev-vdW-DF2 single point in our DFT code, with a search for lower electronic states, 5 runs (144 atoms): 176 to 687 s each on 16 vCPUs (AMD EPYC, Intel Xeon).", "RPBE single point in our DFT code, with a search for lower electronic states, 5 runs (144 atoms): 183 to 313 s each on 16 vCPUs (AMD EPYC, Intel Xeon).", "HSE06-D3(BJ) single point in our DFT code, with a search for lower electronic states, 3 runs (144 atoms): 1,112 to 1,611 s each on 16 vCPUs (AMD EPYC).", "HSE06-D3(BJ) single point in our DFT code, with a search for lower electronic states, 2 runs (144 atoms): 33 to 36 s each on one H100."]}